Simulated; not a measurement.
{"formula": "CrB4", "space_group": "Immm", "property": "lattice thermal conductivity", "of": {"temperature_K": 300}, "method": {"name": "harmonic phonons by finite displacements in r²SCAN", "program": "Our DFT code for the forces and phonopy 4.13 for the interpolation, with our own scripts for the force constants and sums", "known_error": "In our tests of r²SCAN, 11 of 136 crystals with a measured structure had an imaginary mode, and in 7 crystals whose lowest mode was at 20i to 73i cm⁻¹, VASP's lay within 9 cm⁻¹ of it."}, "notes": ["The electrons are smeared by 0.15 eV, which weakens any anomaly that comes from the Fermi surface.", "In a metal an imaginary mode can depend on the functional: in our test on a compound without moments, one of about 70i cm⁻¹ in r²SCAN was a real 75 in PBEsol.", "The k-points can move a metal's low modes far: in our tests a denser mesh raised one by half in one metal, and made a large imaginary one real in another.", "Wavevectors q are in the reciprocal axes of the conventional cell.", "The remaining notes are on the crystal's structure and ground state.", "A real form can lie above another if it is made at high pressure or temperature. DFT can also misrank two forms, as r²SCAN puts rutile above anatase, and hcp Co above bcc.", "r²SCAN puts the magnetic metals Cr, Fe and Co too low in energy beside many of their compounds, so one that has been made can seem unstable, most of all where that element is among its competing phases."], "caution": "Some of these results are doubtful; see the notes after them.", "structure": {"cell": {"a": 2.85, "b": 4.731, "c": 5.46}, "sites": [["Cr", "2a", 0, 0, 0], ["B", "8l", 0, 0.1961, 0.3422]], "relaxed_in": "r²SCAN", "starting_structure": "a calculated one from the Materials Project"}, "values": {"conductivity_W_per_m_K": null}, "ground_state": {"method": "r²SCAN", "program": "our DFT code", "energy_above_hull_meV_per_atom": 9, "magnetic_order": "none"}, "notes_on_the_results": {"notes": ["No conductivity was calculated, since the Boltzmann equation needs every phonon to be real.", "The imaginary modes weren't calculated again with more k-points, although too few can make one where the bands are steep.", "There are imaginary modes at 1 of the 12 wavevectors that were calculated. The lowest calculated mode is 158i cm⁻¹ at the zone-boundary point q = (0, 0, 1). It has 100% of its kinetic energy on B. B moves furthest. So the crystal, as calculated, would distort at 0 K, unless zero-point motion prevents it. Heat can make such a structure stable, which harmonic phonons can't show.", "The remaining notes are on the crystal's structure and ground state.", "The crystal lies 9 meV per atom above another structure of this formula, one from the Materials Project in space group Pnnm."]}, "run_times": {"this_property": ["Our DFT code, r²SCAN single point (5 atoms, 2,880 k-points): 14 s on 4 vCPUs (AMD EPYC).", "Our DFT code, r²SCAN single point, 51 runs: from 7 s (5 atoms, 2,880 k-points) to 45 s (20 atoms, 720 k-points) on 16 vCPUs, summing to 20 min.", "phonopy, phonon spectrum and thermal properties from given force constants (5 atoms): 2 s on 4 vCPUs (AMD EPYC).", "phonopy, phonon density of states from given force constants (5 atoms): 2 s on 4 vCPUs (AMD EPYC).", "Together these used 5.3 vCPU-hours."]}}